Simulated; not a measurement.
{"formula": "Na2Ca2Ta3O10", "space_group": "I4/mmm", "property": "relaxed structure and formation energy", "method": {"name": "r²SCAN", "program": "dft", "known_error": "On oxides and halides in our tests, it missed measured formation enthalpies by 0.07 eV per atom and volumes by 1% on average. Its competing phases and elements may have used any of our builds. Put on one zero, their energies agreed within 0.13 meV per atom in nine of ten, but about one magnetic run in fifty ended in another state."}, "notes": ["A learned potential took the relaxation's first steps, and DFT finished it. No distortion of lower symmetry was looked for, except any that an order of spins or orbitals brings, so the crystal may be unstable against one.", "The values with spin–orbit coupling rest on a further run, with no atom moved. All the others leave it out.", "The hull is built from a list of measured and predicted phases of these elements, in the same method. Most of those were relaxed by a learned potential and then loosely by DFT, which in a few left the potential's cell as it was.", "In our tests the cohesive energies of 22 transition metals missed by 0.4 eV per atom on average, and a compound carries its elements' errors in proportion.", "The states at the Fermi level are averaged over about 0.1 eV.", "A label such as Ta1 counts that element's sites, in the structure's order.", "The formation energy is relative to bcc Na, fcc Ca, bcc Ta and O₂ molecules.", "Our list of phases has no other structure of this formula, so none was compared."], "structure": {"cell": {"a": 3.951, "c": 28.393}, "sites": [["Na", "4e", 0, 0, 0.2883], ["Ca", "4e", 0, 0, 0.4228], ["Ta", "2a", 0, 0, 0], ["Ta", "4e", 0, 0, 0.1443], ["O", "4c", 0, 0.5, 0], ["O", "4e", 0, 0, 0.0688], ["O", "4e", 0, 0, 0.2092], ["O", "8g", 0, 0.5, 0.1337]], "relaxed_in": "r²SCAN", "before_relaxation": {"source": "a calculated one from the Materials Project", "space_group": "I4/mmm", "cell": {"a": 3.989, "c": 28.72}, "sites": [["Na", "4e", 0, 0, 0.2882], ["Ca", "4e", 0, 0, 0.4241], ["Ta", "2a", 0, 0, 0], ["Ta", "4e", 0, 0, 0.1437], ["O", "4c", 0, 0.5, 0], ["O", "4e", 0, 0, 0.0685], ["O", "4e", 0, 0, 0.2084], ["O", "8g", 0, 0.5, 0.1331]]}}, "values": {"formation_energy_eV_per_atom": -2.97, "energy_above_hull_meV_per_atom": 73, "cohesive_energy_eV_per_atom": 6.42, "band_gap_eV": 0.0, "states_at_fermi_level_per_eV_per_atom": 0.09, "unenhanced_sommerfeld_coefficient_mJ_per_K2_per_mol_of_atoms": 0.2, "density_g_per_cm3": 6.21, "volume_Å3_per_atom": 13.03, "magnetic_order": "none", "formation_energy_with_spin_orbit_eV_per_atom": -2.969, "band_gap_with_spin_orbit_eV": 0.0, "states_at_fermi_level_with_spin_orbit_per_eV_per_atom": 0.1, "dimensions_of_bonding": 3, "is_polar": false, "nearest_neighbours_Å": {"Ta–O": 1.84, "Na–O": 2.24, "Ca–O": 2.55}, "neighbours": {"Na": "9 O (1 at 2.24, 4 at 2.79 and 4 at 2.97 Å)", "Ca": "12 O (4 at 2.55, 4 at 2.80 and 4 at 2.95 Å) [CaO₁₂ cuboctahedron]", "Ta1": "6 O (2 at 1.95 and 4 at 1.98 Å) [TaO₆ octahedron]", "Ta2": "6 O (1 at 1.84, 4 at 2.00 and 1 at 2.14 Å) [TaO₆ octahedron, uneven bonds, angles 81 to 99°]", "O1 and O2": "2 Ta at 1.95 to 2.14 Å (180° apart) and 4 Ca at 2.80 to 2.95 Å", "O3": "1 Ta at 1.84 Å and 5 Na (1 at 2.24 and 4 at 2.79 Å)", "O4": "2 Ta at 2.00 Å (163° apart), 2 Ca at 2.55 Å and 2 Na at 2.97 Å"}, "shortest_distances_of_other_pairs_Å": {"Ca–Ta": 3.38, "Na–Ta": 3.39, "Na–Na": 3.54, "Na–Ca": 3.82, "Ca–Ca": 3.95, "Ta–Ta": 3.95}, "lowest_mixture_of_other_formulas": [{"formula": "NaTaO3", "space_group": "Pnma", "share_of_atoms": 0.5, "formation_energy_eV_per_atom": -2.898, "structure_is_from": "the Materials Project"}, {"formula": "Ca4Ta2O9", "space_group": "P2_1/c", "share_of_atoms": 0.441, "formation_energy_eV_per_atom": -3.342, "structure_is_from": "the Materials Project"}, {"formula": "Na3TaO4", "space_group": "C2/m", "share_of_atoms": 0.047, "formation_energy_eV_per_atom": -2.521, "structure_is_by_analogy": true}, {"formula": "Ta", "space_group": "P-42_1m", "share_of_atoms": 0.012, "formation_energy_eV_per_atom": -0.01, "lies_below_the_elements_reference": true, "structure_is_from": "the Materials Project"}], "energy_above_that_mixture_meV_per_atom": 73}, "measured": ["Measured: volume 12.73 Å³/atom (diffraction)."], "notes_on_the_results": {"notes": ["Through its 9 O, Na shares faces with 4 Na, 1 Ca and 4 Ta, edges with 4 Na, and corners with 4 Na, 4 Ca and 1 Ta. Through its 12 O, Ca shares faces with 1 Na, 5 Ca and 8 Ta, and corners with 4 Na and 8 Ca. Through its 6 O, Ta1 shares faces with 8 Ca, and corners with 6 Ta (Ta–O–Ta 180°). Through its 6 O, Ta2 shares faces with 4 Na and 4 Ca, and corners with 1 Na and 5 Ta (Ta–O–Ta 163 to 180°).", "The relaxed crystal is itself among the listed phases, one from the Materials Project, and the Materials Project or the COD lists a sample in its space group.", "No lower state came from starting with parallel or opposed spins."]}, "run_times": {"relaxation_and_ground_state": ["r²SCAN single point, 8 runs (17 atoms): from 7 s (81 k-points, light settings) to 18 s (400 k-points) on 4 vCPUs (AMD EPYC), summing to 90 s.", "r²SCAN single point, 4 runs (34 atoms, spin-polarised, light settings): from 11 s to 20 s (both of those: 64 k-points) on 16 vCPUs, summing to 59 s.", "r²SCAN relaxation (17 atoms, 200 k-points, 7 steps): 14 s on 16 vCPUs (AMD EPYC).", "r²SCAN single point with band energies (17 atoms, 200 k-points, bands at 119 k-points): 16 s on 16 vCPUs (AMD EPYC).", "r²SCAN single point with density of states (17 atoms, 81 k-points, 648-point k-mesh for the density of states): 10 s on 16 vCPUs (AMD EPYC).", "r²SCAN+SOC single point with density of states (17 atoms, 81 k-points, 648-point k-mesh for the density of states): 33 s on 16 vCPUs (AMD EPYC).", "Together these used 41 vCPU-minutes."]}}